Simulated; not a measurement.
{"formula": "Mg3VO4", "space_group": "Cmmm", "property": "effective masses", "method": {"name": "r²SCAN+U without spin–orbit coupling or phonons, as the bare bands' conductivity masses, averaged over each edge's carriers at 300 K", "program": "The DFT code and BoltzTraP2 26.3.1"}, "notes": ["A carrier's mass is the harmonic mean over directions.", "The distance to the next band is the least at one k-point, among the states within 0.1 eV of the edge.", "The moments are held in their order, which a real crystal may have lost at 300 K. Another order, even of nearly the same energy, can halve or double a heavy mass.", "These masses can depend strongly on the U, and with the same U two codes differed by a quarter in one of our tests. Real carriers in such a crystal may hop as small polarons, which are left out.", "The remaining notes are on the crystal's structure and ground state.", "In our tests on oxides, the gap in r²SCAN with a U missed measured ones by 0.5 eV on average, and was about as often too wide as too narrow.", "r²SCAN+U can choose the wrong magnetic order, or give one to a crystal that really has none."], "caution": "Some of these results are doubtful; see the notes after them.", "values": {"electron_mass_mₑ": 0.38, "electron_masses_by_direction_mₑ": {"along b": 0.38, "along a": 0.38, "along c": 0.39}, "electron_density_of_states_mass_mₑ": 0.38, "effective_density_of_conduction_states_at_300_K_per_cm3": 5.8e+18, "distance_to_the_next_conduction_band_of_its_spin_eV": 1.42, "hole_mass_mₑ": 3.6, "hole_masses_by_direction_mₑ": {"along c": 2.2, "along a": 2.9, "along b": 22}, "hole_density_of_states_mass_mₑ": 8.5, "effective_density_of_valence_states_at_300_K_per_cm3": 6.2e+20, "distance_to_the_next_valence_band_of_its_spin_eV": 0.01}, "structure": {"cell": {"a": 6.017, "b": 8.494, "c": 2.976}, "sites": [["Mg", "2a", 0, 0, 0], ["Mg", "4f", 0.25, 0.25, 0.5], ["V", "2b", 0.5, 0, 0], ["O", "4h", 0.2414, 0, 0.5], ["O", "4i", 0, 0.2467, 0]], "relaxed_in": "r²SCAN+U (U = 1 eV on V)", "starting_structure": "a calculated one from the Open Quantum Materials Database"}, "ground_state": {"method": "r²SCAN+U", "program": "dft", "energy_above_hull_meV_per_atom": 6, "magnetic_order": "antiferromagnetic"}, "notes_on_the_results": {"notes": ["The magnetic cell is twice as large as the crystal's primitive cell. That folds the bands, so the next band can be the same one, brought from another wavevector.", "The remaining notes are on the crystal's structure and ground state.", "The lowest calculated mixture of competing phases rests on the fitted energy of V, with which that metal's compounds are usually off by 0.1 eV for each of its atoms, and seldom by over 0.3. Alloys and other metal-rich compounds of V are left out in r²SCAN+U, and one of them might lower the mixture."], "on_the_method": {"known_error": "We have no test on magnets or on bands as narrow as its holes', whose masses depend strongly on the functional and the U, and whose real carriers often hop as small polarons."}}, "run_times": {"this_property": ["r²SCAN+U single point with band energies, 7 runs (16 atoms, 288 k-points, spin-polarised): from 12 s (bands at 27 k-points) to 28 s (bands at 320 k-points) on 16 vCPUs, summing to 2.4 min.", "BoltzTraP2, band interpolation and Boltzmann transport (16 atoms, 8 bands, 525 irreducible k-points): 36 s on 4 vCPUs (AMD EPYC).", "Together these used 41 vCPU-minutes."]}}